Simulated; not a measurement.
{"formula": "CaBiO3", "space_group": "R3", "property": "quasiparticle band gap", "method": {"name": "G₀W₀ from r²SCAN, without phonons or spin–orbit coupling, but for the values that name the coupling", "program": "dft", "known_error": "In our tests on nine simple compounds of Tl, Pb or Bi, G₀W₀ from r²SCAN was 0.3 eV too wide on average with spin–orbit coupling."}, "notes": ["For the gap with spin–orbit coupling, each band edge is moved as the coupling moves it in r²SCAN.", "Excitons absorb light below this gap: by some tens of meV in a covalent semiconductor, by up to several tenths of an eV in an oxide, and by 1 to 4 eV where molecular ions or separate groups, such as NO₂⁻ or VO₄³⁻, hold them.", "The DFT code gives the quasiparticle levels, and our own scripts extrapolate them in plane waves and k-points and interpolate them onto a denser mesh of k-points.", "Coordinates of k are in the reciprocal axes of the conventional cell."], "caution": "Some of these results are doubtful; see the notes after them.", "values": {"band_gap_eV": 3.52, "gap_type": "indirect", "valence_top_at": "near k = (0.1, 0.14, 1.48)", "conduction_bottom_at": "Γ", "least_direct_gap_eV": 3.73, "least_direct_gap_at": "near k = (0.06, 0.27, 1.24)", "numerical_error_eV": 0.06, "quasiparticle_weight_at_valence_top": 0.75, "quasiparticle_weight_at_conduction_bottom": 0.77, "gap_between_the_same_states_in_r²SCAN_eV": 2.31, "gap_between_the_same_states_with_bare_exchange_eV": 9.4, "band_gap_with_spin_orbit_eV": 3.48, "valence_top_with_spin_orbit_at": "near k = (0.25, −0.02, 1.46)", "conduction_bottom_with_spin_orbit_at": "near k = (0.17, 0.37, 0.92)", "least_direct_gap_with_spin_orbit_eV": 3.69}, "structure": {"cell": {"a": 5.881, "c": 14.836}, "sites": [["Ca", "3a", 0, 0, 0], ["Ca", "3a", 0, 0, 0.2218], ["Bi", "3a", 0, 0, 0.5028], ["Bi", "3a", 0, 0, 0.7159], ["O", "9b", 0.0677, 0.3403, 0.7813], ["O", "9b", 0.0711, 0.6801, 0.2821]], "relaxed_in": "r²SCAN", "starting_structure": "a calculated one from the Open Quantum Materials Database"}, "ground_state": {"method": "r²SCAN", "program": "dft", "energy_above_hull_meV_per_atom": 0, "band_gap_eV": 2.26, "band_gap_with_spin_orbit_eV": 2.23, "magnetic_order": "none"}, "notes_on_the_results": {"notes": ["In r²SCAN the conduction-band bottom is at the zone-boundary point k = (0, 0.5, 1), where G₀W₀'s band is too near its own bottom to tell which is lower.", "On 50 k-points, with the screening and the empty bands cut off at 100 eV, G₀W₀'s gap is an unconverged 3.50 eV. Extrapolating the mesh, from 16 and 50 points, changes that by −0.01 eV. Extrapolating the basis, by runs with harder PAW files and cutoffs of up to 260 eV on a coarser mesh, and by a remainder that is fitted to higher cutoffs in small cells, changes it by +0.03 eV. An edge lies between the mesh's points, where the correction is interpolated. The numerical error is about ±0.06 eV, mostly from the basis."]}, "run_times": {"this_property": ["G₀W₀@r²SCAN quasiparticle energies with their ground state, 5 runs (10 atoms): from 6 s (4 k-points, 379 bands, 100 eV screening cutoff) to 27 s (4 k-points, 1,461 bands, 260 eV screening cutoff) on 4 vCPUs (AMD EPYC), summing to 73 s.", "G₀W₀@r²SCAN quasiparticle energies with their ground state (10 atoms, 50 k-points, 379 bands, 100 eV screening cutoff): 11 s on 16 vCPUs (AMD EPYC).", "r²SCAN single point with band energies, 2 runs (10 atoms, 4×4×4 k-mesh): 8 s (bands at 10 k-points) and 8 s (bands at 4 k-points) on 4 vCPUs (AMD EPYC).", "r²SCAN+SOC single point with band energies (10 atoms, 4×4×4 k-mesh, with a search for the band edges over many further k-points): 11 s on 16 vCPUs (AMD EPYC).", "Together these used 12 vCPU-minutes."]}}